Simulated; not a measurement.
{"formula": "C7H12N4O3S", "space_group": "P2_1", "property": "orbital make-up of the electronic states", "method": {"name": "r²SCAN+rVV10, with Löwdin's projections of the states", "program": "our DFT code", "known_error": "In our tests on 61 crystals, our DFT code and VASP agreed within 0.05 eV on a centre and 1 point on a share nine times in ten, but another choice of orbitals often changes a share by 10 to 60% of itself, and typically moves a centre by 0.1 eV, or by 0.3 for an early metal's d and 0.7 for a metal's p."}, "notes": ["Our DFT code projects the states on free atoms' orbitals, made orthogonal by Löwdin's method, and our own script averages over energy, so counts and shares are approximate.", "A shell's centre is the mean energy of the middle 80% of its filled states, over all its element's atoms, and its marks are the means around their 10% and 90% points. Its count includes its share of the bonds, so a formally empty shell has one too.", "Energies are from the valence-band top, and states are counted down to −12 eV. A shell may have gaps between its marks, so its centre is a mean and needn't be a level. Weight in a distant band can pull a mark far out, and the centre too.", "The shares of the highest filled and the lowest empty state are means over any states that are degenerate with them. Those within 0.3 eV can differ, since a flatter band nearby can outweigh that state.", "The rest of the states lies in shells that aren't named, such as most elements' outer s, or in no orbital, as between the atoms.", "The remaining notes are on the crystal's structure and ground state.", "In a crystal of molecules, the gap in r²SCAN+rVV10 was typically 35 to 45% narrower than by G₀W₀ in our tests."], "caution": "Some of these results are doubtful; see the notes after them.", "structure": {"cell": {"a": 5.477, "b": 7.229, "c": 12.252, "beta": 93.09}, "sites": [["C", "2a", 0.0452, 0, 0.1341], ["C", "2a", 0.0505, 0.3187, 0.406], ["C", "2a", 0.0609, 0.2999, 0.5185], ["C", "2a", 0.2412, 0.253, 0.3459], ["C", "2a", 0.2616, 0.2125, 0.5728], ["C", "2a", 0.4397, 0.1617, 0.3985], ["C", "2a", 0.4489, 0.1415, 0.5105], ["H", "2a", 0.0736, 0.2449, 0.913], ["H", "2a", 0.0866, 0.8537, 0.435], ["H", "2a", 0.1034, 0.8866, 0.6359], ["H", "2a", 0.1206, 0.2092, 0.723], ["H", "2a", 0.2162, 0.694, 0.837], ["H", "2a", 0.2462, 0.779, 0.0887], ["H", "2a", 0.3217, 0.469, 0.8541], ["H", "2a", 0.3898, 0.0995, 0.7171], ["H", "2a", 0.3965, 0.155, 1.0115], ["H", "2a", 0.3973, 0.5709, 0.4486], ["H", "2a", 0.4134, 0.6073, 0.6481], ["H", "2a", 0.4546, 0.0695, 0.8996], ["O", "2a", 0.0381, 0.4171, 0.1755], ["O", "2a", 0.4315, 0.1877, 0.9361], ["O", "2a", 0.4864, 0.3786, 0.1878], ["N", "2a", 0.0759, 0.8245, 0.1051], ["N", "2a", 0.1791, 0.5576, 0.8449], ["N", "2a", 0.2472, 0.1068, 0.1419], ["N", "2a", 0.2786, 0.1992, 0.6844], ["S", "2a", 0.2455, 0.2995, 0.2058]], "relaxed_in": "r²SCAN+rVV10", "starting_structure": "a measured one from the Crystallography Open Database"}, "values": {"filled_shells": {"C 2p": {"electrons_per_atom": 2.7, "centre_eV": -5.25, "lower_mark_eV": -9.9, "upper_mark_eV": -1.2}, "H 1s": {"electrons_per_atom": 0.5, "centre_eV": -7.2, "lower_mark_eV": -10.2, "upper_mark_eV": -4.0}, "O 2p": {"electrons_per_atom": 4.9, "centre_eV": -4.21, "lower_mark_eV": -8.0, "upper_mark_eV": -2.3}, "N 2p": {"electrons_per_atom": 4.0, "centre_eV": -5.2, "lower_mark_eV": -9.7, "upper_mark_eV": -1.3}, "S 3p": {"electrons_per_atom": 1.5, "centre_eV": -7.74, "lower_mark_eV": -10.9, "upper_mark_eV": -4.5}}, "shares_within_0.3_eV_of_the_valence_band_top_percent": {"C 2p": 54, "N 2p": 39, "O 2p": 3, "the rest": 3}, "shares_within_0.3_eV_of_the_conduction_band_bottom_percent": {"C 2p": 85, "N 2p": 2, "H 1s": 1, "S 3p": 1, "O 2p": 1, "the rest": 9}, "shares_of_the_highest_filled_state_percent": {"C 2p": 54, "N 2p": 41, "O 2p": 2, "the rest": 3}, "shares_of_the_lowest_empty_state_percent": {"C 2p": 88, "H 1s": 2, "the rest": 10}}, "ground_state": {"method": "r²SCAN+rVV10", "program": "our DFT code", "energy_above_hull_meV_per_atom": 154, "magnetic_order": "none"}, "notes_on_the_results": {"notes": ["What a shell has below the lowest energy that is counted, as in the 2s bands of N, O and F, is left out, so its count can be short. That limit may run through a band here, so the marks and centres of H 1s and S 3p may depend on it.", "The remaining notes are on the crystal's structure and ground state.", "Its volume ends 6% smaller than in the measured structure from which it began. The calculation leaves out thermal and zero-point expansion."]}, "run_times": {"this_property": ["Our DFT code, r²SCAN+rVV10 single point with density of states (54 atoms, 60 k-points, 400-point k-mesh for the density of states): 3.0 min on 16 vCPUs (Intel Xeon)."]}}